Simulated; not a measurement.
{"formula": "WPt9In2", "space_group": "P4/mmm", "property": "electric field gradients and quadrupole couplings", "method": {"name": "r²SCAN", "program": "dft", "known_error": "These runs use the DFT code's usual PAW data, as the ground state did."}, "notes": ["The gradients are for atoms at rest. Vzz is the tensor's principal value of largest size. A coupling is the size of eQVzz/h, for the isotope's tabulated quadrupole moment Q (Stone, IAEA, INDC(NDS)-0833, 2021). A site's number counts its element's sites in the structure's order.", "Spin–orbit coupling is left out, which can move the gradients at and beside W, Pt and In. In our tests it moved some heavy elements' by next to nothing, and Bi's in Bi₂Se₃ by over half.", "The gradients are those of the magnetic state, whose order, uneven filling of the orbitals or slight distortion can give a site a gradient or an asymmetry that the structure's symmetry forbids. Where it makes a site's atoms differ, the largest is given. An NQR line leaves out the hyperfine field of that order, which would split it."], "caution": "Some of these results are doubtful; see the notes after them.", "values": {"sites": {"W": {"Vzz_1e21_V_per_m2": 1.99, "asymmetry": 0.0}, "Pt1": {"Vzz_1e21_V_per_m2": -6.89, "asymmetry": 0.0, "Vzz_axis": "along c"}, "Pt2": {"Vzz_1e21_V_per_m2": -12.0, "asymmetry": 0.18, "Vzz_axis": "at right angles to c"}, "Pt3": {"Vzz_1e21_V_per_m2": -11.8, "asymmetry": 0.0, "Vzz_axis": "along c"}, "Pt4": {"Vzz_1e21_V_per_m2": -12.6, "asymmetry": 0.2, "Vzz_axis": "at right angles to c"}, "In": {"Vzz_1e21_V_per_m2": 1.52, "asymmetry": 0.0, "isotope": "115In", "quadrupole_coupling_size_MHz": 28.4, "highest_NQR_line_MHz": 4.73}}}, "structure": {"cell": {"a": 3.988, "c": 11.996}, "sites": [["W", "1a", 0, 0, 0], ["Pt", "1c", 0.5, 0.5, 0], ["Pt", "2e", 0, 0.5, 0.5], ["Pt", "2h", 0.5, 0.5, 0.3283], ["Pt", "4i", 0, 0.5, 0.156], ["In", "2g", 0, 0, 0.3351]], "relaxed_in": "r²SCAN", "starting_structure": "a calculated one from the Alexandria database"}, "ground_state": {"method": "r²SCAN", "program": "dft", "energy_above_hull_meV_per_atom": 0, "magnetic_order": "antiferromagnetic", "kind_of_order_is_decided_in_this_method": false}, "notes_on_the_results": {"notes": ["By Löwdin's projections in the DFT code, Pt2's d orbitals hold 9.05 electrons, and dxy + dx²−y² − (dxz + dyz)/2 − dz² is +0.03, with z along the axis of Vzz; Pt3's d orbitals hold 9.07 electrons, and dxy + dx²−y² − (dxz + dyz)/2 − dz² is +0.03, with z along the axis of Vzz; Pt4's d orbitals hold 8.96 electrons, and dxy + dx²−y² − (dxz + dyz)/2 − dz² is −0.05, with z along the axis of Vzz. These counts move charge from anions to cations, so they compare only between sites with like neighbours, and to about 0.03 electron. A positive imbalance makes Vzz more positive, but uneven p orbitals, which aren't counted, often outweigh it.", "The gradient at Pt1, Pt2, Pt3 and Pt4 is what is left of large parts that cancel.", "At W and In, a coarser mesh of k-points may change the gradient by up to a quarter, or by 0.04 × 10²¹ V/m² where it is small.", "We haven't compared a gradient at W, Pt1, Pt2, Pt3 and Pt4 with measurement, so the known error doesn't cover it.", "The remaining notes are on the crystal's structure and ground state.", "The magnetic order is undecided, since the lowest states are too close to rank with confidence. DFT often gives a metal weak moments that the real one lacks, so this one's may not be real."]}, "run_times": {"this_property": ["r²SCAN single point with electric field gradients (24 atoms, 484 k-points, spin-polarised): 2.1 min on 16 vCPUs (Intel Xeon).", "r²SCAN single point with electric field gradients on a coarser k-mesh as a check (24 atoms, 324 k-points, spin-polarised): 2.6 min on 16 vCPUs (Intel Xeon).", "r²SCAN single point (24 atoms, 324 k-points, spin-polarised): 79 s on 16 vCPUs (AMD EPYC).", "Together these used 97 vCPU-minutes."]}}